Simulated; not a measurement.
{"formula": "Hg2Nb2O7", "space_group": "Fd-3m", "property": "quasiparticle band gap", "method": {"name": "G₀W₀ from r²SCAN with the DFT code's correction for the incomplete basis, without phonons or spin–orbit coupling, but for the values that name the coupling", "program": "The DFT code, with the basis correction from", "known_error": "In our tests on 12 compounds of Cd, G₀W₀ from r²SCAN with the basis correction and the self-energy's diagonal alone missed 12 measured band gaps by 0.1 eV on average (by 4% in the median) and by 0.3 at worst, and was too wide in 5 and too narrow in 7. Spin–orbit coupling was included in those tests. No compound of Hg was in those tests. No compound in those tests contains O, or has a measured gap over 2.58 eV, so the error may be larger here."}, "notes": ["For the gap with spin–orbit coupling, each band edge is moved as the coupling moves it in r²SCAN.", "Coordinates of k are in the reciprocal axes of the conventional cell."], "caution": "Some of these results are doubtful; see the notes after them.", "values": {"band_gap_eV": 1.84, "gap_type": "indirect", "valence_top_at": "L", "conduction_bottom_at": "Γ", "least_direct_gap_eV": 2.34, "least_direct_gap_at": "Γ", "numerical_error_eV": 0.25, "quasiparticle_weight_at_valence_top": 0.73, "quasiparticle_weight_at_conduction_bottom": 0.81, "gap_between_the_same_states_in_r²SCAN_eV": 1.09, "gap_between_the_same_states_with_bare_exchange_eV": 9.7, "band_gap_with_spin_orbit_eV": 1.74, "least_direct_gap_with_spin_orbit_eV": 2.3}, "measured": ["Measured: band gap 1.8 eV (n-type electrode).", "Measured: band gap 1.8 eV."], "structure": {"origin_choice": 2, "cell": {"a": 10.483}, "sites": [["Hg", "16c", 0, 0, 0], ["Nb", "16d", 0.5, 0.5, 0.5], ["O", "8a", 0.125, 0.125, 0.125], ["O", "48f", 0.4351, 0.125, 0.125]], "relaxed_in": "r²SCAN", "starting_structure": "a calculated one from the Materials Project"}, "ground_state": {"method": "r²SCAN", "program": "dft", "energy_above_hull_meV_per_atom": 0, "band_gap_eV": 1.04, "band_gap_with_spin_orbit_eV": 0.96, "magnetic_order": "none"}, "notes_on_the_results": {"notes": ["In r²SCAN the valence-band top is at a point near k = (0.4, 0.4, 0), where G₀W₀'s band is too near its own top to tell which is higher.", "In r²SCAN, G₀W₀'s two edge states lie 0.05 eV farther apart than r²SCAN's own band edges.", "On 64 k-points, with the screening and the empty bands cut off at 100 eV, G₀W₀'s gap is an unconverged 1.46 eV between the final edge states. Extrapolating the mesh, from 16 and 64 points, changes that by 0.00 eV. The DFT code's own correction for the incomplete basis, taken from two further runs on that finer mesh, one without it and one with it and with the program's own choice of bands and screening cutoff, changes it by +0.38 eV. The numerical error is about ±0.25 eV, mostly from the basis. The basis's share of that error isn't measured for this crystal, but is taken as 40% of the correction, and at least 0.25 eV.", "The compact d levels of Hg converge very slowly with the basis in GW, so where they form a band edge, the gap rests on the DFT code's correction for that basis, and may be off by a few tenths of an eV. Its accuracy isn't established for Hg, where the error may be larger.", "As is usual, this G₀W₀ takes only the self-energy's diagonal, and linearises the quasiparticle equation. The weights Z are from the runs without the basis correction.", "The DFT code gives the quasiparticle levels and their correction for the basis, and our own scripts extrapolate them in k-points and interpolate them onto a denser mesh of k-points."]}, "run_times": {"this_property": ["G₀W₀@r²SCAN quasiparticle energies with their ground state (22 atoms, 16 k-points, 762 bands, 100 eV screening cutoff): 16 s on 4 vCPUs (AMD EPYC).", "G₀W₀@r²SCAN quasiparticle energies with their ground state (22 atoms, 4×4×4 k-mesh, 762 bands, 100 eV screening cutoff): 22 s on 16 vCPUs (AMD EPYC).", "r²SCAN single point with band energies (22 atoms, 3×3×3 k-mesh, bands at 4 k-points): 4 s on 4 vCPUs (AMD EPYC 9R45).", "G₀W₀@r²SCAN quasiparticle energies without the basis correction, with their ground state (22 atoms, 4×4×4 k-mesh, 762 bands, 100 eV screening cutoff): 1.8 min on 4 vCPUs (Intel Xeon).", "G₀W₀@r²SCAN quasiparticle energies with the basis correction, with their ground state (22 atoms, 4×4×4 k-mesh, 498 bands, 100 eV screening cutoff): 2.5 min on 4 vCPUs (Intel Xeon).", "r²SCAN+SOC single point with band energies (22 atoms, 3×3×3 k-mesh, with a search for the band edges over many further k-points): 12 s on 16 vCPUs (AMD EPYC).", "Together these used 28 vCPU-minutes."]}}